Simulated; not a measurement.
{"formula": "MgZnSe2", "space_group": "P-4m2", "property": "a dopant's or impurity's charge states, levels and formation energy", "of": {"defect": "Sb on Zn's site"}, "series": ["Guests on Zn's site in MgZnSe2 (P-4m2)", "Sb on Zn's site in different crystals"], "results": {"r²SCAN+rVV10": {"method": {"name": "r²SCAN+rVV10 supercell at one k-point, searched from several starting structures in PBEsol, corrected for its size, and set against HSE06's band edges, with the energies of the states that are stable or nearly so from a larger supercell of 96 atoms", "program": "VASP 6.6.1 for the supercells and the alignment of the band edges, and our DFT code for the host's permittivities, gap in HSE06 and competing phases, with our own scripts for the search, the relaxations and the size correction", "known_error": "As it's run here, against 16 measured levels of s and p elements on a site (12 in Si or Ge), this method was 0.09 eV off on average, or 7% of the gap (34% at worst), where guessing mid-gap is 31% off. That passed our mark. It gave no value for 2 more. The tests of the method as it's run here weren't blind: the calculation, and our rules for which values count, were refined after results on those cases had been seen, though nothing was fitted to them. Formation energies were checked only for 8 interstitial 3d metals in Si, and were 0.43 eV (16%) from measured ones on average, and mostly too low.", "formation_energies": "They are VASP's, all raised by 0.03 eV, which is our DFT code's difference from it on single points at a charge of +1, each with its own elements. That is because VASP's PAW files here are lighter."}, "values": {"host_band_gap_in_HSE06_eV": 2.94, "stable_charges": [2, 1, 0, -1], "transition_levels": [{"charges": "+2/+1", "above_valence_band_eV": 0.42, "below_conduction_band_eV": 2.52}, {"charges": "+1/0", "above_valence_band_eV": 2.0, "below_conduction_band_eV": 0.94}, {"charges": "0/-1", "above_valence_band_eV": 2.57, "below_conduction_band_eV": 0.38}], "formation_energy_with_fermi_level_at_valence_band_top_eV": {"+3": -0.44, "+2": -0.56, "+1": -0.14, "0": 1.86, "-1": 4.43, "-2": 7.67, "-3": 11.3}, "formation_energy_with_fermi_level_in_mid_gap_eV": 1.33, "growth_for_these_energies": {"favours_the_defect": "most", "chemical_potentials_from_elements_at_0_K_eV": {"Sb": 0.0, "Zn": -1.18}, "in_equilibrium_with": ["the phases into which the crystal would decompose, in its place", "elemental Sb", "solid Sb₂Se₃ from the Materials Project", "solid ZnSe from the Materials Project"]}, "unpaired_electrons": {"+2": 1, "+1": 0, "0": 1, "-1": 0}, "capture_of_a_carrier": {"charge_before": 0, "captures": "hole", "zero_phonon_line_eV": 2.0, "relaxation_energy_eV": 0.78, "mean_phonon_energy_meV": 16, "huang_rhys_factor": 49.5, "classical_barrier_to_nonradiative_capture_eV": 0.48, "emission_peak_if_radiative_eV": 1.22, "emission_width_at_300_K_eV": 0.48}}, "bader_charges": {"method": "Bader's partition of r²SCAN+rVV10's density in our DFT code, on VASP's structures and spins, in units of e. They are usually much smaller than formal charges.", "by_the_cell's_charge": {"+2": {"guest": 1.09, "atom_that_it_replaces": 0.85, "nearest_neighbours": [{"element": "Se", "count": 4, "mean_charge": -1.0, "in_the_perfect_crystal": -1.25}]}, "+1": {"guest": 1.03, "atom_that_it_replaces": 0.85, "nearest_neighbours": [{"element": "Se", "count": 4, "mean_charge": -1.13, "in_the_perfect_crystal": -1.25}]}, "0": {"guest": 0.66, "atom_that_it_replaces": 0.85, "nearest_neighbours": [{"element": "Se", "count": 4, "mean_charge": -1.21, "in_the_perfect_crystal": -1.25}]}, "−1": {"guest": 0.19, "atom_that_it_replaces": 0.85, "nearest_neighbours": [{"element": "Mg", "count": 2, "mean_charge": 1.65, "in_the_perfect_crystal": 1.64}, {"element": "Se", "count": 3, "mean_charge": -1.23, "in_the_perfect_crystal": -1.25}]}}}, "second_code": {"method": "Our DFT code repeated the stable states in r²SCAN+rVV10 as single points on VASP's structures and spins, with its own PAW files and its own energies of the elements. It then searched each for a lower electronic state, with the spin free and the atoms held. The structures, the band edges, any change in a larger supercell and any hydrogen-like estimate are taken from the first calculation, so those aren't checked.", "levels_above_valence_band": {"(+2/+1)": {"VASP_eV": 0.42, "dft_eV": 0.44, "difference_as_percent_of_the_gap": 0.7}, "(+1/0)": {"VASP_eV": 2.0, "dft_eV": 2.0, "difference_as_percent_of_the_gap": 0.0}, "(0/−1)": {"VASP_eV": 2.57, "dft_eV": 2.56, "difference_as_percent_of_the_gap": -0.1}}, "formation_energy_from_the_elements_in_mid_gap": {"VASP_eV": 2.48, "dft_eV": 2.51, "difference_as_percent": 1.1}, "search_by_charge": {"+2": "It found no state more than 0.05 eV lower.", "+1": "It found no state more than 0.05 eV lower.", "0": "It found no state more than 0.05 eV lower.", "−1": "It found no state more than 0.05 eV lower."}}, "g0w0": {"method": "Our DFT code ran G₀W₀ from r²SCAN, without spin–orbit coupling, on the host's own cell, with a k-mesh of 4×4×3, and on the defect's closed shells, with the supercell's 48 sites and one k-point. A closed shell's quasiparticle gives the level with the atoms held, and our own code corrects that for the cell's size, taking its charge as a point. VASP's energy of the relaxation that follows is added where an electron leaves, and subtracted where one arrives. A level that takes several electrons at once is the mean of its steps. These levels weren't converged in the cell's size or checked against measurements, and a d or f level can depend strongly on the functional from which G₀W₀ starts.", "host's_gap_eV": 3.52, "levels": {"(+2/+1)": {"r²SCAN+rVV10's_level_as_percent_of_HSE06's_gap": 14, "G₀W₀'s_level_above_its_valence_band_eV": 0.71, "as_percent_of_its_gap": 20, "steps": [{"from_charge": 1, "to_charge": 2, "G₀W₀'s_level_with_the_atoms_held_eV": 0.34, "r²SCAN+rVV10's_relaxation_energy_eV": 0.31, "change_in_a_larger_supercell_eV": 0.06}]}, "(+1/0)": {"r²SCAN+rVV10's_level_as_percent_of_HSE06's_gap": 68, "G₀W₀'s_level_above_its_valence_band_eV": 2.38, "as_percent_of_its_gap": 68, "steps": [{"from_charge": 1, "to_charge": 0, "G₀W₀'s_level_with_the_atoms_held_eV": 3.1, "r²SCAN+rVV10's_relaxation_energy_eV": 0.78, "change_in_a_larger_supercell_eV": 0.05}]}, "(0/−1)": {"r²SCAN+rVV10's_level_as_percent_of_HSE06's_gap": 87, "G₀W₀'s_level_above_its_valence_band_eV": 2.89, "as_percent_of_its_gap": 82, "steps": [{"from_charge": -1, "to_charge": 0, "G₀W₀'s_level_with_the_atoms_held_eV": 2.49, "r²SCAN+rVV10's_relaxation_energy_eV": 0.44, "change_in_a_larger_supercell_eV": -0.04}]}}}}, "HSE06": {"method": {"name": "HSE06 supercell at one k-point, with the atoms relaxed from where r²SCAN+rVV10 left them after a search in PBEsol, and corrected for its size, with r²SCAN+rVV10's changes of energy in a larger supercell of 96 atoms", "program": "Our DFT code, after the semilocal runs in VASP 6.6.1, with our own scripts for the search, the relaxations and the size correction", "known_error": "As it's run here, against 18 measured levels of s and p elements on a site (13 in Si or Ge), this method was 0.08 eV off on average, or 9% of the gap (36% at worst), and mostly too high, where guessing mid-gap is 32% off. That passed our mark. The tests of the method as it's run here weren't blind: the calculation, and our rules for which values count, were refined after results on those cases had been seen, though nothing was fitted to them."}, "values": {"host_band_gap_eV": 2.94, "stable_charges": [3, 2, 1, 0, -1], "transition_levels": [{"charges": "+3/+2", "above_valence_band_eV": 0.03, "below_conduction_band_eV": 2.92}, {"charges": "+2/+1", "above_valence_band_eV": 0.5, "below_conduction_band_eV": 2.44}, {"charges": "+1/0", "above_valence_band_eV": 2.04, "below_conduction_band_eV": 0.9}, {"charges": "0/-1", "above_valence_band_eV": 2.53, "below_conduction_band_eV": 0.41}]}}, "DD-RSH-CAM": {"method": {"name": "DD-RSH-CAM supercell at one k-point, with the atoms relaxed from where r²SCAN+rVV10 left them after a search in PBEsol, and corrected for its size, with r²SCAN+rVV10's changes of energy in a larger supercell of 96 atoms", "program": "Our DFT code, after the semilocal runs in VASP 6.6.1, with our own scripts for the search, the relaxations and the size correction", "known_error": "As it's run here, against 16 measured levels of s and p elements on a site (13 in Si or Ge), this method was 0.10 eV off on average, or 10% of the gap (42% at worst), and mostly too high, where guessing mid-gap is 31% off. That passed our mark. It gave no value for 2 more. The tests of the method as it's run here weren't blind: the calculation, and our rules for which values count, were refined after results on those cases had been seen, though nothing was fitted to them."}, "values": {"host_band_gap_eV": 3.75, "stable_charges": [3, 2, 1, 0, -1], "transition_levels": [{"charges": "+3/+2", "above_valence_band_eV": 0.49, "below_conduction_band_eV": 3.26}, {"charges": "+2/+1", "above_valence_band_eV": 0.96, "below_conduction_band_eV": 2.79}, {"charges": "+1/0", "above_valence_band_eV": 2.45, "below_conduction_band_eV": 1.3}, {"charges": "0/-1", "above_valence_band_eV": 2.99, "below_conduction_band_eV": 0.76}], "capture_of_a_carrier": {"charge_before": 0, "captures": "hole", "zero_phonon_line_eV": 2.45, "relaxation_energy_eV": 0.8, "mean_phonon_energy_meV": 18, "huang_rhys_factor": 45.1, "classical_barrier_to_nonradiative_capture_eV": 0.86, "emission_peak_if_radiative_eV": 1.65, "emission_width_at_300_K_eV": 0.49}}}}, "formation_energy_from_the_elements_in_mid_gap": {"about": "The guest comes from its element at 0 K, and any atom that it replaces returns to its own, so no compound limits their chemical potentials. The Fermi level is in the middle of HSE06's gap, and each method has its own lowest charge there. The elements have r²SCAN's structures and magnetic orders in each method, but for weak moments and moves worth under 0.05 eV, and any change that r²SCAN found in a larger supercell is added in each. Unless it's noted otherwise, the r²SCAN and rev-vdW-DF2 values are VASP's, shifted by our DFT code's difference from it on single points in r²SCAN. The HSE06 value comes from the same code and supercells as its levels, with no dispersion forces. The rev-vdW-DF2 value comes from single points in VASP on r²SCAN's structures and spins, at each charge within 0.5 eV of the lowest in r²SCAN. HSE06's and rev-vdW-DF2's formation energies haven't been checked against measurements.", "r²SCAN+rVV10": {"program": "VASP, shifted towards our DFT code", "charge": 1, "energy_eV": 2.51}, "HSE06": {"program": "our DFT code", "charge": 1, "energy_eV": 2.76, "by_charge_with_fermi_level_at_valence_band_top_eV": {"+3": 0.76, "+2": 0.79, "+1": 1.29, "0": 3.33, "−1": 5.86}}, "rev-vdW-DF2": {"program": "VASP, shifted towards our DFT code", "charge": 1, "energy_eV": 2.24}, "agreement": {"on_the_sign": "they agree", "spread_eV": 0.52, "spread_as_percent_of_the_mean_size": 21}}, "explaining_quantities": {"about": "These are for the first supercell, and the charges that came out stable, except those whose energy is only an estimate. Each functional relaxes from the last one's structure, and stops once it's predicted to gain under 8 meV more (16 in r²SCAN, after its first step), so distances may be a few hundredths of an Å off its own minimum, or still the last one's. One k-point can split bonds that should be equal, by as much as 6% for a soft centre in a narrow gap, and so a splitting of that size doesn't show a real distortion. A guest's move off its site may be false too. Orbitals are Kohn–Sham ones at the supercell's one k-point, which misses the band edges, and count from that functional's own valence-band top with no correction for the cell's charge, so they aren't transition levels. The nearest atoms needn't all be bonded.", "host_band_edges_on_r²SCAN+rVV10's_structure_with_the_mean_potentials_aligned": {"r²SCAN+rVV10": {"valence_band_top_eV": 0.0, "conduction_band_bottom_eV": 2.42}, "HSE06": {"valence_band_top_eV": -0.35, "conduction_band_bottom_eV": 2.6}}, "host_static_permittivity_in_r²SCAN_principal_values": [7.8, 8.1, 8.1], "r²SCAN+rVV10": {"moments_and_shares": "within VASP's atomic spheres", "nearest_atoms_of_the_replaced_atom_Å": {"Se": [2.47, 2.47, 2.47, 2.47]}, "by_charge": {"+2": {"no_atom_moved_in_this_functional": true, "nearest_atoms_Å": {"Se": [2.66, 2.66, 2.67, 2.67]}, "guest_off_its_site_Å": 0.01, "largest_move_of_a_host_atom_Å": 0.21, "the_cell's_moment_μB": 1, "moment_on_the_guest_μB": 0.1, "highest_filled_orbital": {"eV": 0.19, "percent_on_the_guest": 18}, "lowest_empty_orbital": {"eV": 0.65, "percent_on_the_guest": 19}}, "+1": {"no_atom_moved_in_this_functional": true, "nearest_atoms_Å": {"Se": [2.75, 2.75, 2.75, 2.76]}, "guest_off_its_site_Å": 0.02, "largest_move_of_a_host_atom_Å": 0.3, "the_cell's_moment_μB": 0, "highest_filled_orbital": {"eV": 0.51, "percent_on_the_guest": 17}, "lowest_empty_orbital": {"eV": 2.37, "percent_on_the_guest": 40}}, "0": {"nearest_atoms_Å": {"Se": [2.72, 2.76, 2.78, 3.2]}, "guest_off_its_site_Å": 0.8, "largest_move_of_a_host_atom_Å": 0.46, "the_cell's_moment_μB": 1, "moment_on_the_guest_μB": 0.3, "highest_filled_orbital": {"eV": 1.33, "percent_on_the_guest": 45}, "lowest_empty_orbital": {"eV": 2.29, "percent_on_the_guest": 51}}, "-1": {"nearest_atoms_Å": {"Se": [2.76, 2.77, 2.81], "Mg": [3.2, 3.22]}, "guest_off_its_site_Å": 0.94, "largest_move_of_a_host_atom_Å": 0.54, "the_cell's_moment_μB": 0, "highest_filled_orbital": {"eV": 1.9, "percent_on_the_guest": 48}, "lowest_empty_orbital": {"eV": 3.24, "percent_on_the_guest": 26}}}}, "HSE06": {"moments_and_shares": "Hirshfeld's and Voronoi's, in our DFT code", "nearest_atoms_of_the_replaced_atom_Å": {"Se": [2.47, 2.47, 2.47, 2.47]}, "by_charge": {"+3": {"nearest_atoms_Å": {"Se": [2.51, 2.52, 2.52, 2.52]}, "guest_off_its_site_Å": 0.02, "largest_move_of_a_host_atom_Å": 0.24, "the_cell's_moment_μB": 0, "highest_filled_orbital": {"eV": -0.39, "percent_on_the_guest": 0}, "lowest_empty_orbital": {"eV": 1.36, "percent_on_the_guest": 18}}, "+2": {"nearest_atoms_Å": {"Se": [2.64, 2.64, 2.64, 2.64]}, "guest_off_its_site_Å": 0.01, "largest_move_of_a_host_atom_Å": 0.18, "the_cell's_moment_μB": 1, "moment_on_the_guest_μB": 0.1, "highest_filled_orbital": {"eV": 0.48, "percent_on_the_guest": 15}, "lowest_empty_orbital": {"eV": 1.33, "percent_on_the_guest": 16}}, "+1": {"nearest_atoms_Å": {"Se": [2.73, 2.73, 2.74, 2.74]}, "guest_off_its_site_Å": 0.02, "largest_move_of_a_host_atom_Å": 0.28, "the_cell's_moment_μB": 0, "highest_filled_orbital": {"eV": 0.72, "percent_on_the_guest": 14}, "lowest_empty_orbital": {"eV": 2.99, "percent_on_the_guest": 38}}, "0": {"nearest_atoms_Å": {"Se": [2.7, 2.72, 2.75, 3.13]}, "guest_off_its_site_Å": 0.77, "largest_move_of_a_host_atom_Å": 0.42, "the_cell's_moment_μB": 1, "moment_on_the_guest_μB": 0.54, "highest_filled_orbital": {"eV": 1.51, "percent_on_the_guest": 44}, "lowest_empty_orbital": {"eV": 2.84, "percent_on_the_guest": 46}}, "-1": {"nearest_atoms_Å": {"Se": [2.76, 2.77, 2.81, 3.4], "Mg": [3.22, 3.25]}, "guest_off_its_site_Å": 0.9, "largest_move_of_a_host_atom_Å": 0.55, "the_cell's_moment_μB": 0, "highest_filled_orbital": {"eV": 1.99, "percent_on_the_guest": 45}, "lowest_empty_orbital": {"eV": 3.83, "percent_on_the_guest": 25}}}}, "DD-RSH-CAM": {"moments_and_shares": "Hirshfeld's and Voronoi's, in our DFT code", "nearest_atoms_of_the_replaced_atom_Å": {"Se": [2.48, 2.48, 2.48, 2.48]}, "by_charge": {"+3": {"nearest_atoms_Å": {"Se": [2.5, 2.51, 2.51, 2.51]}, "guest_off_its_site_Å": 0.01, "largest_move_of_a_host_atom_Å": 0.25, "the_cell's_moment_μB": 0, "highest_filled_orbital": {"eV": -0.41, "percent_on_the_guest": 0}, "lowest_empty_orbital": {"eV": 2.1, "percent_on_the_guest": 18}}, "+2": {"nearest_atoms_Å": {"Se": [2.63, 2.63, 2.63, 2.63]}, "guest_off_its_site_Å": 0.01, "largest_move_of_a_host_atom_Å": 0.17, "the_cell's_moment_μB": 1, "moment_on_the_guest_μB": 0.1, "highest_filled_orbital": {"eV": 0.65, "percent_on_the_guest": 16}, "lowest_empty_orbital": {"eV": 2.07, "percent_on_the_guest": 16}}, "+1": {"nearest_atoms_Å": {"Se": [2.73, 2.73, 2.73, 2.74]}, "guest_off_its_site_Å": 0.02, "largest_move_of_a_host_atom_Å": 0.27, "the_cell's_moment_μB": 0, "highest_filled_orbital": {"eV": 0.89, "percent_on_the_guest": 14}, "lowest_empty_orbital": {"eV": 3.71, "percent_on_the_guest": 38}}, "0": {"nearest_atoms_Å": {"Se": [2.71, 2.74, 2.77, 3.16]}, "guest_off_its_site_Å": 0.8, "largest_move_of_a_host_atom_Å": 0.43, "the_cell's_moment_μB": 1, "moment_on_the_guest_μB": 0.55, "highest_filled_orbital": {"eV": 1.61, "percent_on_the_guest": 44}, "lowest_empty_orbital": {"eV": 3.52, "percent_on_the_guest": 47}}, "-1": {"nearest_atoms_Å": {"Se": [2.75, 2.76, 2.8, 3.44], "Mg": [3.2, 3.24]}, "guest_off_its_site_Å": 0.93, "largest_move_of_a_host_atom_Å": 0.55, "the_cell's_moment_μB": 0, "highest_filled_orbital": {"eV": 2.17, "percent_on_the_guest": 46}, "lowest_empty_orbital": {"eV": 4.58, "percent_on_the_guest": 28}}}}}, "structure": {"host": {"relaxed_in": "r²SCAN+rVV10", "relaxed_by": "our DFT code", "cell": {"a": 4.081, "c": 5.816}, "sites": [["Mg", "1a", 0, 0, 0], ["Zn", "1c", 0.5, 0.5, 0.5], ["Se", "2g", 0, 0.5, 0.2628]], "starting_structure": "an ordered model of a disordered alloy, made by putting other elements into a structure from the Materials Project or the Crystallography Open Database and relaxing it with the learned potential PET-OMat"}, "defect_in_r²SCAN+rVV10": {"supercell_vectors_Å": [[-4.081, -8.161, -5.816], [4.081, -8.161, 5.816], [-8.161, 4.081, 5.816]], "the_16_nearest_atoms_from_the_guest_by_charge_Å": {"+2": [["Se", -0.01, -2.21, 1.47], ["Se", -0.01, 2.21, 1.48], ["Se", -2.22, -0.01, -1.48], ["Se", 2.22, 0.0, -1.48], ["Mg", 2.12, -2.05, 2.98], ["Mg", 2.12, 2.04, 2.99], ["Mg", 2.03, -2.13, -2.98], ["Mg", 2.04, 2.13, -2.99], ["Mg", -2.05, 2.11, -3.0], ["Mg", -2.13, 2.03, 3.0], ["Mg", -2.05, -2.13, -3.0], ["Zn", -0.01, 4.21, -0.09], ["Mg", -2.14, -2.05, 2.99], ["Zn", 4.21, -0.01, 0.11], ["Zn", 0.01, -4.22, -0.09], ["Zn", -4.22, -0.01, 0.08]], "+1": [["Se", -0.02, -2.29, 1.51], ["Se", -2.27, -0.01, -1.55], ["Se", -0.02, 2.29, 1.52], ["Se", 2.28, 0.0, -1.55], ["Mg", 2.08, -2.08, 2.96], ["Mg", 2.08, 2.07, 2.97], ["Zn", 4.18, 0.0, 0.06], ["Zn", -0.03, 4.19, -0.07], ["Mg", -2.13, 2.07, 2.97], ["Mg", 2.05, -2.11, -2.99], ["Mg", -2.13, -2.07, 2.97], ["Mg", 2.06, 2.11, -3.0], ["Zn", 0.01, -4.2, -0.06], ["Mg", -2.07, 2.09, -3.01], ["Zn", -4.22, -0.02, 0.0], ["Mg", -2.08, -2.11, -3.0]], "0": [["Se", -0.04, 1.76, 2.08], ["Se", -2.43, -0.72, -1.1], ["Se", 2.45, -0.72, -1.12], ["Se", 0.01, -2.64, 1.8], ["Mg", 2.04, 1.38, -2.48], ["Mg", -2.07, 1.39, -2.48], ["Zn", -0.09, 3.6, 0.43], ["Se", 1.97, 3.39, -0.9], ["Se", -2.09, 3.42, -0.94], ["Se", -0.01, 1.36, -3.99], ["Mg", 2.07, 1.4, 3.45], ["Mg", 2.05, -2.79, -2.51], ["Mg", -2.15, 1.41, 3.45], ["Mg", -2.11, -2.79, -2.51], ["Zn", 4.24, -0.69, 0.55], ["Zn", -4.27, -0.72, 0.5]], "-1": [["Se", -0.06, 1.76, 2.13], ["Se", -2.45, -0.82, -1.0], ["Se", 2.47, -0.79, -1.06], ["Mg", 1.81, 1.31, -2.29], ["Mg", -1.9, 1.3, -2.26], ["Se", -0.04, -2.85, 1.96], ["Zn", -0.1, 3.56, 0.5], ["Se", 1.97, 3.39, -0.81], ["Se", -2.14, 3.39, -0.8], ["Se", -0.05, 1.32, -4.01], ["Mg", 2.02, -2.85, -2.41], ["Mg", 2.01, 1.31, 3.52], ["Zn", 4.19, -0.76, 0.65], ["Mg", -2.14, 1.35, 3.49], ["Mg", -2.17, -2.88, -2.39], ["Zn", -4.26, -0.82, 0.59]]}}}, "notes": {"on all the methods": ["Charges from +3 to −3 were calculated, in a supercell of 48 atoms whose images lie 10.8 Å apart. There, at one mean-value k-point, away from Γ, VASP relaxed 60 defect structures with PBEsol, and then, with r²SCAN+rVV10, the best at each charge that the defect held. A relaxation stops, often at its first step in the second functional, once it is predicted to gain under 4 meV more in the first or 8 meV in the second (16 after its first step), and that gain is counted. One that runs out of steps may have up to 50 meV left. The size correction (after Kumagai and Oba) uses a static permittivity of 7.8 to 8.1 by axis. Of the structures in PBEsol, 24 began from random distortions, at charges of +3, +2, +1, 0, −1 and −2. Where PBEsol left other forms near the best there, the lowest few were relaxed in r²SCAN+rVV10 too. Last, eleven in PBEsol began from the best structure of a nearby charge. That stage found no clearly lower state that is counted.", "Only the nearest neighbours are listed, so longer bonds may be left out.", "Every value leaves out spin–orbit coupling, which in r²SCAN+rVV10 narrows the host's gap by 0.12 eV (5%).", "The host was relaxed with its symmetry kept. On a coarser k-mesh that both codes took, VASP's gap with the supercell's PAW files differs from our DFT code's in HSE06 by −0.015 eV (−0.5%), and in DD-RSH-CAM by −0.023 eV (−0.6%).", "DD-RSH-CAM's share of exact exchange comes from the electronic permittivity in r²SCAN, and wasn't made self-consistent. Fitted to the screening in the random-phase approximation on r²SCAN's bands, its inverse range is 1.19 Å⁻¹.", "The search can still miss a lower structure. In 91 settled defects of a random sample, twelve further random starting structures at each charge that they held lowered the least energy at some Fermi level by over 0.1 eV in 11, in r²SCAN's first supercell. The median of those falls was 0.4 eV (17% of the gap), and the largest 1.9 eV. Counting unstable charges too, 27 of 424 states fell by over 0.1 eV. This record's values include no such further random structures.", "To scale any error here, 0.1 eV is 3.4% of this crystal's gap in HSE06. The tests and other runs of ours that the methods' notes cite mostly used earlier builds of the programs."], "on r²SCAN+rVV10": ["Aligned by the mean electrostatic potential, HSE06's valence-band top lies 0.35 eV below r²SCAN+rVV10's, and its conduction-band bottom 0.18 eV above r²SCAN+rVV10's, whose gap is 2.42 eV with the supercell's settings. Unless it is said below, a deep level stays put while those edges move, so its depth changes by that edge's shift.", "With r²SCAN+rVV10, VASP also relaxed the states that are stable or nearly so in a larger supercell, of 96 atoms whose images lie 14.2 Å apart, and corrected them likewise. That changed their energies by −0.17 eV at +3, −0.09 eV at +2, −0.03 eV at +1, +0.03 eV at 0, −0.01 eV at −1 and +0.12 eV at −2. The results include those changes, while the structures and the relaxation that follows a capture are the first cell's. Any other charge takes the change of the nearest one that was repeated. Counting from the valence-band top, the first cell alone gave (+2/+1) at 0.36 eV; (+1/0) at 1.95 eV; (0/−1) at 2.61 eV.", "At a charge of +2, with one unpaired electron and 86% of the atoms' spin on four Se and one Sb, it has 4 Se at 2.67 Å, where Zn had 4 Se at 2.46 Å. At a charge of +1, it has 4 Se at 2.75 Å, where Zn had 4 Se at 2.46 Å. At a charge of 0, with one unpaired electron and 60% of the atoms' spin on one Sb, it has 4 Se at 2.72 to 3.20 Å, where Zn had 4 Se at 2.46 Å, and lies 0.8 Å off the site. At a charge of −1, it has 3 Se at 2.76 to 2.81 Å and 2 Mg at 3.20 to 3.22 Å, where Zn had 4 Se at 2.46 Å (of which 1 Se is now 3.46 Å away), and lies 0.9 Å off the site.", "These energies put the crystal 29 meV per atom above its competing phases of other formulas, which is within the functional's error, so it is taken as level with them, which narrows the chemical potentials' range or fixes them.", "At a charge of 0 the defect can capture a hole from the valence-band top, which frees 2.00 eV. The atoms then move, by 10.0 amu^½ Å in mass-weighted distance, and give 0.78 eV to phonons, so the emission peaks at 1.22 eV. Of that relaxation, 0.10 eV is the correction for the cell's size, mostly for the ions' polarisation beyond it. The motion and its forces are only those within the cell. By the forces that set off that motion, the phonons' mean energy is 16 meV, and so the Huang–Rhys factor is 50. That makes the band 0.26 eV wide at half its height in the cold, and 0.48 eV at 300 K. The two states' parabolas cross 0.48 eV up, which is the classical barrier to capture without light. Any error in HSE06's gap passes into these energies. Stiff modes rule the phonons' mean energy, so the Huang–Rhys factor is a lower bound. In our tests of an earlier version of this method in GaN, emission peaks were 0.15 to 0.9 eV too low, or 4 to 26% of its gap.", "With the Fermi level less than 0.28 eV above the valence-band top its energy is below zero, so it would form until it had pushed the Fermi level back.", "The size correction reaches 2.7 eV in the first supercell, so the energy at a charge of +3 is less sure. HSE06 often makes so wide a gap too narrow, by a few tenths of an eV or, in the widest, by over 2 eV, so levels may lie further from one edge or both than is given, and one just inside the true gap may be missed. The edges' error also passes into the formation energies of charged states, and of those with a shallow or localised carrier.", "The chemical potentials rest on energies at 0 K in r²SCAN+rVV10, by our DFT code, of the elements, the host and any competing phases, each relaxed within its symmetry and searched for lower magnetic states in small cells. Those phases were picked from lists of known and predicted crystals by earlier calculations and learned potentials' estimates, so one may have been missed. Unmeasured cells that seem to be only the host with a little of the guest weren't counted."], "on HSE06": ["Our DFT code then relaxed the perfect cell and seven of the defect's structures in HSE06, on the same lattice but without dispersion forces. The perfect cell's atoms moved by up to 0.01 Å, which gained 0.00 eV, and the defect's structures were given the same moves beforehand. The valence-band top and the gap of 2.94 eV are HSE06's by our DFT code for the crystal's own cell, whose atoms were relaxed likewise, but on a k-mesh and with its symmetry kept. That hardly changed the gap.", "At each structure's end our DFT code searched for a lower electronic state, with the net spin free. The atoms were held in that search, so it can miss a state that is lower only once they have moved. For the states that count it found none more than 0.03 eV lower.", "With r²SCAN+rVV10, VASP also relaxed the states that are stable or nearly so in a larger supercell, of 96 atoms whose images lie 14.2 Å apart, and corrected them likewise. That changed their energies by −0.17 eV at +3, −0.09 eV at +2, −0.03 eV at +1, +0.03 eV at 0, −0.01 eV at −1 and +0.12 eV at −2. HSE06 wasn't run in that cell, and its energies at those charges are given the same changes. Any other charge takes the change of the nearest one that was repeated.", "Counting from the valence-band top, the study from r²SCAN+rVV10's energies, in the same gap, has (+2/+1) at 0.42 eV; (+1/0) at 2.00 eV; (0/−1) at 2.57 eV.", "At a charge of +3, it has 4 Se at 2.51 Å, where Zn had 4 Se at 2.47 Å. At a charge of +2, with one unpaired electron and 81% of the atoms' spin on four Se and one Sb, it has 4 Se at 2.64 Å, where Zn had 4 Se at 2.47 Å. At a charge of +1, it has 4 Se at 2.74 Å, where Zn had 4 Se at 2.47 Å. At a charge of 0, with one unpaired electron and 54% of the atoms' spin on one Sb, it has 4 Se at 2.70 to 3.13 Å, where Zn had 4 Se at 2.47 Å, and lies 0.8 Å off the site. At a charge of −1, it has 3 Se at 2.76 to 2.81 Å and 2 Mg at 3.22 to 3.25 Å, where Zn had 4 Se at 2.47 Å (of which 1 Se is now 3.40 Å away), and lies 0.9 Å off the site.", "The defect's own relaxation in HSE06 gained 0.01 eV at +3, 0.02 eV at +2, 0.01 eV at +1, 0.01 eV at 0, 0.01 eV at −1, 0.01 eV at −2 and 0.01 eV at −3.", "Of that relaxation, 0.11 eV is the correction for the cell's size, mostly for the ions' polarisation beyond it. The motion and its forces are only those within the cell. By the forces that set off that motion, the phonons' mean energy is 17 meV, and so the Huang–Rhys factor is 43. That makes the band 0.27 eV wide at half its height in the cold, and 0.47 eV at 300 K. The two states' parabolas cross 0.55 eV up, which is the classical barrier to capture without light. Any error in HSE06's gap passes into these energies. Stiff modes rule the phonons' mean energy, so the Huang–Rhys factor is a lower bound. This hybrid's light, as it's calculated here, wasn't checked against measurement.", "That near the valence-band top, and at so high a charge, (+3/+2) may not lie in the gap at all, given the error of the correction for the cell's size.", "HSE06 often makes so wide a gap too narrow, by a few tenths of an eV or, in the widest, by over 2 eV, so levels may lie further from one edge or both than is given, and one just inside the true gap may be missed."], "on DD-RSH-CAM": ["Our DFT code then relaxed the perfect cell and seven of the defect's structures in DD-RSH-CAM, on the same lattice but without dispersion forces. The perfect cell's atoms moved by up to 0.02 Å, which gained 0.04 eV, and the defect's structures were given the same moves beforehand. The valence-band top and the gap of 3.75 eV are DD-RSH-CAM's by our DFT code for the crystal's own cell, whose atoms were relaxed likewise, but on a k-mesh and with its symmetry kept. That widened the gap by 0.01 eV. DD-RSH-CAM's share of exact exchange falls from 100% at short range to 19% at long range, which is the inverse of the crystal's electronic permittivity, and is half way between at 0.4 Å.", "At each structure's end our DFT code searched for a lower electronic state, with the net spin free. The atoms were held in that search, so it can miss a state that is lower only once they have moved. For the states that count it found none more than 0.03 eV lower.", "With r²SCAN+rVV10, VASP also relaxed the states that are stable or nearly so in a larger supercell, of 96 atoms whose images lie 14.2 Å apart, and corrected them likewise. That changed their energies by −0.17 eV at +3, −0.09 eV at +2, −0.03 eV at +1, +0.03 eV at 0, −0.01 eV at −1 and +0.12 eV at −2. DD-RSH-CAM wasn't run in that cell, and its energies at those charges are given the same changes. Any other charge takes the change of the nearest one that was repeated.", "As the Fermi level rises through the gap, the defect's charge goes from +3 to +2, then +1, then 0, then −1. (+3/+2) lies 0.49 eV above the valence-band top and 3.26 eV below the conduction-band bottom. (+2/+1) lies 0.96 eV above the valence-band top and 2.79 eV below the conduction-band bottom. (+1/0) lies 2.45 eV above the valence-band top and 1.30 eV below the conduction-band bottom. (0/−1) lies 2.99 eV above the valence-band top and 0.76 eV below the conduction-band bottom.", "Counting from the valence-band top, the study from r²SCAN+rVV10's energies, in HSE06's gap of 2.9 eV, has (+2/+1) at 0.42 eV; (+1/0) at 2.00 eV; (0/−1) at 2.57 eV. That puts (+2/+1) 2.52 eV, (+1/0) 0.94 eV and (0/−1) 0.38 eV below HSE06's conduction-band bottom.", "At a charge of +3, it has 4 Se at 2.51 Å, where Zn had 4 Se at 2.47 Å. At a charge of +2, with one unpaired electron and 83% of the atoms' spin on four Se and one Sb, it has 4 Se at 2.63 Å, where Zn had 4 Se at 2.47 Å. At a charge of +1, it has 4 Se at 2.73 Å, where Zn had 4 Se at 2.47 Å. At a charge of 0, with one unpaired electron and 55% of the atoms' spin on one Sb, it has 4 Se at 2.71 to 3.16 Å, where Zn had 4 Se at 2.47 Å, and lies 0.8 Å off the site. At a charge of −1, it has 3 Se at 2.75 to 2.80 Å and 2 Mg at 3.20 to 3.24 Å, where Zn had 4 Se at 2.47 Å (of which 1 Se is now 3.44 Å away), and lies 0.9 Å off the site.", "At a charge of −3 it can rearrange, but the best such structure that was found misses being stable by 0.42 eV where it comes nearest: it has 2 Se at 2.85 Å and 4 Mg at 2.89 to 3.11 Å, where Zn had 4 Se at 2.47 Å (of which 2 Se are now 3.53 to 3.56 Å away), and lies 1.4 Å off the site, and 2 Se atoms have moved 0.8 to 0.9 Å away from the defect's site.", "The defect's own relaxation in DD-RSH-CAM gained 0.03 eV at +3, 0.04 eV at +2, 0.02 eV at +1, 0.02 eV at 0, 0.01 eV at −1, 0.01 eV at −2 and 0.02 eV at −3.", "At a charge of 0 the defect can capture a hole from the valence-band top, which frees 2.45 eV. The atoms then move, by 10.0 amu^½ Å in mass-weighted distance, and give 0.80 eV to phonons, so the emission peaks at 1.65 eV. Of that relaxation, 0.11 eV is the correction for the cell's size, mostly for the ions' polarisation beyond it. The motion and its forces are only those within the cell. By the forces that set off that motion, the phonons' mean energy is 18 meV, and so the Huang–Rhys factor is 45. That makes the band 0.28 eV wide at half its height in the cold, and 0.49 eV at 300 K. The two states' parabolas cross 0.86 eV up, which is the classical barrier to capture without light. Any error in DD-RSH-CAM's gap passes into these energies. Stiff modes rule the phonons' mean energy, so the Huang–Rhys factor is a lower bound. This hybrid's light, as it's calculated here, wasn't checked against measurement."]}, "run_times": ["HSE06 single point, with a search for lower states, in our DFT code, 2 runs (48 atoms): 86 to 129 s each on 8 vCPUs (AMD EPYC, Intel Xeon).", "HSE06 relaxation, with a search for lower states, in our DFT code, 8 runs (48 atoms): 86 to 416 s each on 8 vCPUs (AMD EPYC).", "HSE06 band edges of the host in our DFT code (4 atoms): 5 s on 16 vCPUs (AMD EPYC).", "HSE06 relaxation of the host's own cell in our DFT code (4 atoms): 27 s on 8 vCPUs (Intel Xeon).", "HSE06 band edges of the host in our DFT code (4 atoms): 19 s on 8 vCPUs (Intel Xeon).", "DD-RSH-CAM single point, with a search for lower states, in our DFT code, 2 runs (48 atoms): 75 to 221 s each on 8 vCPUs (AMD EPYC).", "DD-RSH-CAM relaxation, with a search for lower states, in our DFT code, 8 runs (48 atoms): 173 to 947 s each on 8 vCPUs (AMD EPYC, Intel Xeon).", "DD-RSH-CAM band edges of the host in our DFT code (4 atoms): 6 s on 16 vCPUs (AMD EPYC).", "DD-RSH-CAM relaxation of the host's own cell in our DFT code (4 atoms): 16 s on 8 vCPUs (Intel Xeon).", "DD-RSH-CAM band edges of the host in our DFT code (4 atoms): 14 s on 8 vCPUs (Intel Xeon).", "HSE06 single point of a reference in our DFT code, 2 runs (2 atoms): 15 to 18 s each on 8 vCPUs (AMD EPYC).", "r²SCAN+rVV10 single point, with a search for lower states, in our DFT code, 5 runs (48 atoms): 41 to 292 s each on 8 vCPUs (AMD EPYC, Intel Xeon).", "r²SCAN+rVV10 single point of a reference in our DFT code, 2 runs (2 atoms): 4 to 10 s each on 8 vCPUs (AMD EPYC).", "G₀W₀ of the host in our DFT code (4 atoms): 22 s on 16 vCPUs (Intel Xeon).", "G₀W₀ of a doped supercell in our DFT code, 2 runs (48 atoms): 136 to 307 s each on 16 vCPUs (AMD EPYC)."]}